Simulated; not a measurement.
{"reaction": "Pt(Me-amd)2 + H2O → Pt(OH)(Me-amd) + HMe-amd", "what": "Exchange of Me-amd in bis(N,N'-dimethylacetamidinato)platinum with H2O, in the gas", "ligands": {"Me-amd": "N,N'-dimethylacetamidinato", "OH": "hydroxo"}, "about": "Each species is calculated as one uncharged molecule in vacuum, in its lowest form found, whatever its form in a real solid, liquid or vapour. Molecules are chosen to fill series, and some have never been made.", "series": ["Exchange of Me-amd in M(Me-amd)2 with H2O, in the gas", "Exchange of X in PtX2 with H2O, in the gas"], "method": {"program": "The DFT code, in Gaussian basis sets, with all electrons and scalar relativity (X2C).", "structures": "Shapes, conformers and spins were searched with the learned potential OrbMol-v2. The lowest few of each spin were then relaxed in PBE0-D3(BJ), which also gave the harmonic vibrations. That used x2c-TZVPPall on C and H, and the energies' basis on other atoms.", "energies": "Single points on those structures, each with a search for lower electronic states, in x2c-TZVPPall (quadruple zeta from K on) with added diffuse functions, and with no counterpoise correction. Open shells are unrestricted, and so is a singlet where that lowers it. Each species has the spin that is lowest in ωB97M-V, which is the main method. ωB97M(2) is a double hybrid. Its second-order term can fail badly for a partly filled d shell, above all in the first row.", "CCSD(T)": "On restricted Hartree–Fock orbitals, in x2c-TZVPPall, plus MP2's change on going to x2c-QZVPPall with added diffuse functions. Hf to Hg instead have cc-pwCVTZ-PP and cc-pwCVQZ-PP, with core potentials. The valence is correlated, with any shells just under it, and the rest is frozen. It isn't extrapolated to a complete basis.", "thermal_terms": "An ideal gas at 1 bar, of rigid rotors with PBE0-D3(BJ)'s unscaled harmonic vibrations. The entropy of modes under about 100 cm⁻¹ is damped by Grimme's formula. Only one conformer counts, so entropies and free energies of floppy molecules are rough. All the methods share these terms, and the spin–orbit shift.", "charges_and_bond_orders": "Intrinsic charges and spin populations come from the DFT code's own form of intrinsic atomic orbitals, and bond orders are Wiberg–Mayer indices in similar orbitals.", "spin_orbit_coupling": "Its shift is that of self-consistent two-component PBE0, in a triple-zeta basis with spin–orbit core potentials on heavy atoms. A light degenerate radical has its first-order lowering instead, and a free F, Cl or Br atom has its hydride's shift plus that lowering (an atom's from the DFT code's built-in PBE atom)."}, "check_against_measurements": "This reaction counts as unchecked, as the check had too few cases like it. On 30 measured exchange enthalpies (nearly all the mean, per ligand, of replacing all of a centre's halides, methyls or hydrides with HF or water), ωB97M-V is off by a mean of 5 kJ/mol (11%), and passes the marks that were set beforehand.", "check_of_the_search": "Of 139 random reactions that were searched again, with 2.5 times the effort and other random starts, 0 of 263 species and 2 of 32 saddles came out over 4 kJ/mol lower. The largest fall in a barrier was 41 kJ/mol (13%). The reaction enthalpies moved by a mean of 0.1 kJ/mol (0.04%). That leaves out 1 whose repeat hadn't ended.", "products_less_reactants": {"enthalpy_at_298_K_kJ_per_mol": {"ωB97M-V": 146.3, "PBE0-D3(BJ)": 151.4, "r²SCAN-D4": 134.3, "ωB97M(2)": 154.0, "CCSD(T)": 154.9}, "agreement": "The 5 values agree on its sign. They span 21 kJ/mol, or 14% of ωB97M-V's.", "its_parts_kJ_per_mol": {"ωB97M-V electronic energy": 146.6, "spin–orbit shift": -2.8, "PBE0-D3(BJ) zero-point energy": 7.9, "heating to 298 K": -5.3}, "PBE0-D3(BJ)_entropy_at_298_K_J_per_mol_K": 50, "ωB97M-V_Gibbs_energy_at_1_bar_kJ_per_mol": {"298 K": 131, "500 K": 118, "700 K": 104}, "D3(BJ)_dispersion's_part_of_PBE0's_value_kJ_per_mol": 12.5}, "barrier": {"path": "One step, in the reactant's spin, in which one molecule of the co-reactant binds to the centre, and passes a hydrogen to the leaving ligand's donor atom. No other mechanism was searched, and one may be faster. Any complex of the two reactants isn't calculated here. Where a Lewis acid meets a base such as NH3 or H2O, the barrier from their complex can be higher by 100 kJ/mol or more.", "search": "It's the lowest found in 24 tries with the learned potential OrbMol-v2, refined in PBE0-D3(BJ). Only the potential's own saddle, which lies close by, was followed downhill to both sides.", "check_against_measurements": "This kind of step is unchecked, as the check had no such case. A check on 9 measured activation energies (of β-hydride elimination from alkyls of B, Al and Ga, and of the decay of SiH4, Si2H6 and GeH4) missed its marks, as only 5 gave a saddle in PBE0. With ωB97M-V added for such saddles, 9 of the same cases give one, and ωB97M-V is off by a mean of 10 kJ/mol (6.3%), and most on Si2H6, whose saddle lies under its products. Its changes between like molecules are 83% off, and too few are clear for a verdict.", "notes": ["In enthalpy the saddle lies below the separate products, so parting those takes more than this barrier."], "from_the_separate_reactants_to_the_saddle_without_tunnelling": {"enthalpy_at_298_K_kJ_per_mol": {"ωB97M-V": 66.5, "PBE0-D3(BJ)": 70.5, "r²SCAN-D4": 60.2, "ωB97M(2)": 71.8, "CCSD(T)": 75.2}, "agreement": "The 5 values agree on its sign. They span 15 kJ/mol, or 23% of ωB97M-V's.", "its_parts_kJ_per_mol": {"ωB97M-V electronic energy": 66.4, "spin–orbit shift": -2.0, "PBE0-D3(BJ) zero-point energy": 8.0, "heating to 298 K": -5.9}, "PBE0-D3(BJ)_entropy_at_298_K_J_per_mol_K": -148, "ωB97M-V_Gibbs_energy_at_1_bar_kJ_per_mol": {"298 K": 111, "500 K": 140, "700 K": 168}, "D3(BJ)_dispersion's_part_of_PBE0's_value_kJ_per_mol": -10.7}, "saddle_in_PBE0-D3(BJ)": {"imaginary_wavenumber_cm⁻¹": 194, "breaking": [{"bond": "O–H", "length_Å": 0.998, "order": 0.68}, {"bond": "Pt–N", "length_Å": 2.63, "order": 0.12}], "forming": [{"bond": "N–H", "length_Å": 1.684, "order": 0.17}, {"bond": "Pt–O", "length_Å": 2.613, "order": 0.12}], "moving_hydrogen's_intrinsic_charge_e": 0.36, "centre's_intrinsic_charge_e": 0.66, "atoms_Å": "Pt 0.000 0.000 0.000; C 0.511 -3.045 -0.451; N 0.979 -1.704 -0.284; C 1.974 -1.143 -0.979; C 3.051 -1.892 -1.681; N 1.799 0.152 -0.920; C 2.594 1.190 -1.490; H 0.013 -3.382 0.459; H -0.203 -3.142 -1.278; H 1.347 -3.724 -0.640; H 3.894 -1.243 -1.907; H 3.403 -2.721 -1.068; H 2.678 -2.304 -2.622; H 3.593 0.841 -1.762; H 2.695 2.008 -0.774; H 2.119 1.600 -2.388; C -2.998 2.397 -0.927; N -2.146 1.509 -0.183; C -2.654 0.462 0.427; C -4.131 0.248 0.559; N -1.758 -0.402 0.883; C -2.087 -1.585 1.624; H -3.496 1.904 -1.773; H -3.782 2.860 -0.311; H -2.395 3.207 -1.338; H -4.377 -0.651 1.118; H -4.574 0.163 -0.437; H -4.601 1.106 1.043; H -2.439 -2.406 0.984; H -1.193 -1.933 2.142; H -2.849 -1.402 2.387; O 0.108 2.478 0.824; H -0.820 2.276 0.517; H 0.102 2.332 1.771"}}, "rates": {"method": "Transition-state theory for this one path, with no tunnelling or recrossing, for a free precursor molecule in 100 Pa of the co-reactant. It's capped where the step or its reverse would outrun the collisions of hard spheres 5 Å across. Where the two bind by over about 90 kJ/mol, most of the precursor can be held as their complex, and reacts more slowly than this. It's the forward rate alone, in the high-pressure limit, so a small molecule at a reactor's pressure can be far slower, and a surface far faster. The rates aren't checked against measurements, and an error of 10 kJ/mol changes one 8-fold at 300 °C. The methods share their entropies, whose error can be tenfold too, and isn't in the spread.", "200 °C": {"log10_of_the_rate_per_s": {"ωB97M-V": -6.6, "PBE0-D3(BJ)": -7.1, "r²SCAN-D4": -5.2, "ωB97M(2)": -7.4, "CCSD(T)": -7.5}, "spread_across_methods_in_powers_of_ten": 2.3, "in_ωB97M-V": {"set_by": "the products' parting", "ΔH_kJ_per_mol": 145, "log10_of_the_prefactor_of_exp(−ΔH/RT)_per_s": 9.4}}, "300 °C": {"log10_of_the_rate_per_s": {"ωB97M-V": -3.7, "PBE0-D3(BJ)": -4.1, "r²SCAN-D4": -3.0, "ωB97M(2)": -4.4, "CCSD(T)": -4.5}, "spread_across_methods_in_powers_of_ten": 1.5, "in_ωB97M-V": {"set_by": "the products' parting", "ΔH_kJ_per_mol": 144, "log10_of_the_prefactor_of_exp(−ΔH/RT)_per_s": 9.5}}, "400 °C": {"log10_of_the_rate_per_s": {"ωB97M-V": -2.6, "PBE0-D3(BJ)": -2.9, "r²SCAN-D4": -2.1, "ωB97M(2)": -3.0, "CCSD(T)": -3.3}, "spread_across_methods_in_powers_of_ten": 1.2, "in_ωB97M-V": {"set_by": "the saddle", "ΔH_kJ_per_mol": 67, "log10_of_the_prefactor_of_exp(−ΔH/RT)_per_s": 2.6}}}, "species": [{"species": "Pt(Me-amd)2", "name": "bis(N,N'-dimethylacetamidinato)platinum", "formula": "C8H18N4Pt", "spin": "singlet", "spins_tried": ["singlet", "triplet"], "starts_relaxed": {"by the learned potential": 38, "by DFT, until clearly higher": 3}, "in_PBE0-D3(BJ)": {"bonds_to_the_centre": [{"ligand": "Me-amd", "count": 2, "binds": "by 2 of its 2 possible donor atoms", "distances_Å": {"Pt–N": [2.031, 2.031]}, "sum_of_those_bonds'_orders": 0.94, "ligand's_intrinsic_charge_e": -0.31}], "angles_degrees": {"N–Pt–N": [63, 117, 180]}, "centre's_charge_e": {"intrinsic": 0.61, "Bader": 0.72}, "dipole_moment_D": 0.0, "highest_filled_level_eV": -4.63, "orbital_gap_eV": 4.43, "zero_point_energy_kJ_per_mol": 690.4, "entropy_at_298_K_J_per_mol_K": 565, "strongest_harmonic_infrared_bands_[cm⁻¹,km/mol]": [[1439, 185], [1628, 731], [3000, 435], [3058, 170], [3092, 135]], "atoms_Å": "Pt 0.000 0.000 0.000; C 1.888 0.938 -2.428; N 1.614 0.263 -1.204; C 2.327 -0.690 -0.632; C 3.655 -1.192 -1.084; N 1.639 -1.128 0.408; C 1.942 -2.243 1.242; H 1.256 0.567 -3.244; H 1.690 2.008 -2.324; H 2.931 0.821 -2.738; H 3.533 -2.019 -1.787; H 4.218 -0.405 -1.584; H 4.242 -1.551 -0.240; H 2.990 -2.545 1.160; H 1.324 -3.114 0.992; H 1.747 -1.996 2.289; C -1.944 2.240 -1.244; N -1.639 1.127 -0.408; C -2.328 0.688 0.630; C -3.657 1.188 1.081; N -1.614 -0.264 1.203; C -1.887 -0.937 2.429; H -1.752 1.990 -2.291; H -2.992 2.542 -1.161; H -1.325 3.112 -0.998; H -4.218 0.402 1.584; H -4.245 1.543 0.236; H -3.537 2.019 1.781; H -1.682 -2.006 2.328; H -1.258 -0.561 3.245; H -2.931 -0.826 2.736"}}, {"species": "H2O", "name": "water", "formula": "H2O", "smiles": "O", "spin": "singlet"}, {"species": "Pt(OH)(Me-amd)", "name": "(N,N'-dimethylacetamidinato)(hydroxo)platinum", "formula": "C4H10N2OPt", "spin": "singlet", "spins_tried": ["singlet", "triplet"], "starts_relaxed": {"by the learned potential": 66, "by DFT, until clearly higher": 3}, "in_PBE0-D3(BJ)": {"bonds_to_the_centre": [{"ligand": "OH", "count": 1, "distances_Å": {"Pt–O": 1.897}, "bond_order": 0.73, "relaxed_force_constant_N_per_m": 370, "ligand's_intrinsic_charge_e": -0.49}, {"ligand": "Me-amd", "count": 1, "binds": "by 2 of its 2 possible donor atoms", "distances_Å": {"Pt–N": [1.996, 2.004]}, "sum_of_those_bonds'_orders": 1.17, "ligand's_intrinsic_charge_e": -0.09}], "angles_degrees": {"N–Pt–N": [63], "N–Pt–O": [145, 152]}, "centre's_charge_e": {"intrinsic": 0.58, "Bader": 0.66}, "dipole_moment_D": 5.05, "highest_filled_level_eV": -5.89, "orbital_gap_eV": 4.4, "zero_point_energy_kJ_per_mol": 382.3, "entropy_at_298_K_J_per_mol_K": 444, "strongest_harmonic_infrared_bands_[cm⁻¹,km/mol]": [[645, 127], [837, 112], [1614, 234], [1651, 85], [3018, 126]], "atoms_Å": "Pt 0.000 0.000 0.000; O 1.000 -0.811 -1.393; H 1.934 -0.866 -1.170; C -1.836 -1.213 2.225; N -1.177 -0.102 1.619; C -1.573 1.151 1.566; C -2.688 1.793 2.307; N -0.767 1.713 0.681; C -0.976 2.940 -0.021; H -2.473 -0.885 3.051; H -2.461 -1.751 1.504; H -1.101 -1.915 2.620; H -2.852 1.297 3.263; H -3.614 1.735 1.730; H -2.469 2.843 2.493; H -1.483 3.667 0.620; H -1.578 2.799 -0.925; H -0.015 3.362 -0.318"}}, {"species": "HMe-amd", "name": "N,N'-dimethylacetamidine", "formula": "C4H10N2", "smiles": "CN=C(C)NC", "spin": "singlet"}], "run_times": ["search over shapes, conformers and spins, with the learned potential OrbMol-v2, 4 runs (3 to 31 atoms): 13 to 424 s each on 4 vCPUs (AMD EPYC).", "PBE0-D3(BJ) relaxations and vibrations, in the DFT code (31 atoms): 1,047 s on 16 vCPUs (AMD EPYC).", "single points in four functionals, with PBE0's charges and bond orders, in the DFT code, 2 runs (31 to 34 atoms): 346 to 577 s each on 16 vCPUs (AMD EPYC).", "PBE0-D3(BJ) relaxations and vibrations, in the DFT code, 2 runs (3 to 16 atoms): 7 to 44 s each on 4 vCPUs (AMD EPYC).", "single points in four functionals, with PBE0's charges and bond orders, in the DFT code, 2 runs (3 to 16 atoms): 13 to 51 s each on 4 vCPUs (AMD EPYC).", "PBE0-D3(BJ) relaxations and vibrations, in the DFT code (18 atoms): 953 s on 8 vCPUs (AMD EPYC).", "single points in four functionals, with PBE0's charges and bond orders, in the DFT code (18 atoms): 817 s on 8 vCPUs (AMD EPYC).", "PBE0 single points without and with spin–orbit coupling, in the DFT code, 2 runs (31 to 34 atoms): 43 to 48 s each on 16 vCPUs (AMD EPYC).", "CCSD(T) in a triple-zeta basis, and MP2 in a quadruple-zeta one, in the DFT code, 2 runs (31 to 34 atoms): 71 to 107 s each on one H200.", "PBE0 single points without and with spin–orbit coupling, in the DFT code, 2 runs (3 to 16 atoms): 3 to 6 s each on 4 vCPUs (AMD EPYC).", "CCSD(T) in a triple-zeta basis, and MP2 in a quadruple-zeta one, in the DFT code (3 atoms): 3 s on 4 vCPUs (AMD EPYC).", "PBE0 single points without and with spin–orbit coupling, in the DFT code (18 atoms): 28 s on 8 vCPUs (AMD EPYC).", "CCSD(T) in a triple-zeta basis, and MP2 in a quadruple-zeta one, in the DFT code (18 atoms): 545 s on 32 vCPUs (AMD EPYC).", "CCSD(T) in a triple-zeta basis, and MP2 in a quadruple-zeta one, in the DFT code (16 atoms): 42 s on 16 vCPUs (AMD EPYC).", "search for the saddle point, with the learned potential OrbMol-v2 (34 atoms): 1,422 s on 4 vCPUs (AMD EPYC).", "PBE0-D3(BJ) saddle search and vibrations, in the DFT code (34 atoms): 650 s on 16 vCPUs (AMD EPYC)."]}